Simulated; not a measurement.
{"property": "binding energies and charge levels of a defect pair", "host": "α-quartz SiO₂", "formula": "SiO2", "space_group": "P3_221", "defect": "F on a site of O next to an interstitial H", "symbol": "F_O–H_i", "method": "The defects' values and the gaps are calculated by DFT, and not measured. The main ones are the hybrid HSE06's, with PBE0's and r²SCAN's beside them where those were obtained. The program is the DFT code, a plane-wave PAW code, at 420 eV, with one mean-value k-point in each supercell. In every functional the cell is held at r²SCAN's lattice, and the host's sites and the distances between them are r²SCAN's. At each charge r²SCAN relaxed many starts in the small cell (sites, bonds made or broken, spins and random moves), and the best of those in the main cell. HSE06 then relaxed the best few at the charges that might be stable, with further starts where a carrier might settle on one atom. PBE0, whose gap is wider, relaxed HSE06's lowest states again. Charged cells have Kumagai and Oba's correction (Phys. Rev. B 89, 195205), by our own code, with the static permittivity. Band edges are the perfect crystal's in the same functional, a hybrid's from a coarse mesh plus r²SCAN's change to a fine one, and they aren't shifted to the measured gap. As a check of the size, r²SCAN's lowest structures were relaxed again in the large cell. There is no spin–orbit coupling, dispersion term or vibrational energy. Each run's spin is collinear and fixed. Open shells with no net spin were tried only on dangling bonds in a covalent crystal, or where some moments had turned over by themselves. Holes on separate anions were mostly tried only with parallel spins, so their net spin is undecided.", "known_error": "Against 60 measured levels of pairs, most of them in Si and none a deep one in an oxide, this method's HSE06 missed by 0.09 eV on average and by at most 0.42, so close levels or spins may be in the wrong order, and 14 of the 60 came out metastable or at or beyond a band's edge. Against 18 measured binding energies HSE06 missed by 0.21 eV on average and by at most 0.74, nearly always binding too strongly. Other functionals' values weren't checked against measurements. Levels in wide-gap oxides and nitrides are probably less sure, since they move with the share of exact exchange. The large cell moved about 95% of r²SCAN's levels and bindings by 0.09 eV or less, though it tends to move a layered host's further. Searching 61 defects again, with three times the random moves, found a lower state in HSE06 for 5 of them, by 0.2 to 0.5 eV, and at 7 of 183 stable charges.", "definitions": "The two parts are nearest neighbours of their kinds of site, and an interstitial lies beside its partner or on an atom beside it. A binding energy is the separate parts' energy less the pair's, so it's positive where they attract. At a fixed charge the parts share it in the cheapest way that their counted states allow, which may leave a hole (h⁺) or an electron (e⁻) to the crystal. At a given Fermi level each has its own stable charge, and electrons come and go at that level. A neutral defect is the lowest of its neutral state and its charged ones with their carriers given to the crystal, at the band's edge or self-trapped. Each charge has the lowest sites, shape and spin that were found for it, so a level may join states on unlike sites. Levels are thermodynamic. Stable charges, structures and unlabelled values are HSE06's. A level at or just beyond an edge is of a localised state, and may lie inside the real gap, above all where HSE06's is too narrow. Another functional's values are for the same charges, from its own valence band, and may lie outside its own gap. They're left out where no such state was obtained in it, or its lowest isn't counted. A state isn't counted if a carrier has over 30% of its weight spread on the far half of the atoms, so shallow, hydrogen-like levels are missing, and such a donor or acceptor shows as charged across the gap. Nor is one in which the host breaks down at an extreme charge, by joining its anions with more holes than the parts bring or by further atoms leaving their sites, though most that have a milder charge's shape do count, as do most pairs with v_O at +2. Such states weren't searched in full. A state's energy is its cell's less the perfect cell's, with its electrons exchanged at the valence band's top and no reservoir for its atoms. Its nearest atoms are in Å from its middle. An atom's moment is the spin in its share of the cell, which can be a neighbour's dangling bond's. A small v is a vacancy.", "notes_with_values_in_HSE06_unless_they_name_another_method": ["Some of these results are doubtful; see the notes after them."], "band_gap_eV": {"HSE06": 7.78, "PBE0": 8.55, "r2SCAN": 6.6}, "binding_energies": {"at_fixed_charge": [{"reaction": "F_O(+1) + H_i(+1) → F_O–H_i(+2)", "binding_eV": {"HSE06": -0.65, "PBE0": -0.65, "r2SCAN": -0.66, "r2SCAN_in_the_large_cell": -0.68}}, {"reaction": "F_O(+1) + H_i(-1) → F_O–H_i(0)", "binding_eV": {"HSE06": 3.65, "PBE0": 3.65, "r2SCAN": 3.61, "r2SCAN_in_the_large_cell": 3.65}}, {"reaction": "F_O(-1) + H_i(-1) → F_O–H_i(-2)", "binding_eV": {"HSE06": -0.55, "PBE0": -0.55, "r2SCAN": -0.53, "r2SCAN_in_the_large_cell": -0.55}}], "by_fermi_level_in_HSE06": [{"fermi_level": "the valence band's top", "reaction": "F_O(+1) + H_i(+1) → F_O–H_i(+2)", "binding_eV": {"HSE06": -0.65}}, {"fermi_level": "mid-gap", "reaction": "F_O(+1) + H_i(+1) + 2 e⁻ → F_O–H_i(0)", "binding_eV": {"HSE06": 1.18}}, {"fermi_level": "the conduction band's bottom", "reaction": "F_O(-1) + H_i(-1) → F_O–H_i(-2)", "binding_eV": {"HSE06": -0.55}}], "between_neutral_defects_in_HSE06": {"binding_eV": {"HSE06": 4.43}, "with_their_carriers_in_the_crystal": []}}, "stable_charges_in_HSE06": [2, 0, -2], "charge_transition_levels": [{"transition": "(+2/0)", "above_valence_band_eV": {"HSE06": 2.97, "PBE0": 3.37, "r2SCAN": 2.07, "r2SCAN_in_the_large_cell": 2.04}, "below_conduction_band_in_HSE06_eV": 4.81}, {"transition": "(0/-2)", "above_valence_band_eV": {"HSE06": 7.28, "PBE0": 7.67, "r2SCAN": 6.38, "r2SCAN_in_the_large_cell": 6.41}, "below_conduction_band_in_HSE06_eV": 0.5}], "levels_of_metastable_charges_between": [{"transition": "(+2/+1)", "above_valence_band_eV": {"HSE06": 4.77, "r2SCAN": 3.5}, "below_conduction_band_in_HSE06_eV": 3.01}, {"transition": "(+1/0)", "above_valence_band_eV": {"HSE06": 1.18, "r2SCAN": 0.63}, "below_conduction_band_in_HSE06_eV": 6.61}, {"transition": "(-1/-2)", "above_valence_band_eV": {"HSE06": 6.31, "r2SCAN": 5.5}, "below_conduction_band_in_HSE06_eV": 1.47}], "parts_alone": {"F_O": {"stable_charges_in_HSE06": [1, -1], "charge_transition_levels": [{"transition": "(+1/-1)", "above_valence_band_eV": {"HSE06": 5.18, "PBE0": 5.58, "r2SCAN": 4.31, "r2SCAN_in_the_large_cell": 4.31}, "below_conduction_band_in_HSE06_eV": 2.6}], "levels_of_metastable_charges_between": [{"transition": "(+1/0)", "above_valence_band_eV": {"HSE06": 5.45, "PBE0": 5.85, "r2SCAN": 4.51, "r2SCAN_in_the_large_cell": 4.53}, "below_conduction_band_in_HSE06_eV": 2.33}, {"transition": "(0/-1)", "above_valence_band_eV": {"HSE06": 4.91, "PBE0": 5.3, "r2SCAN": 4.1, "r2SCAN_in_the_large_cell": 4.08}, "below_conduction_band_in_HSE06_eV": 2.88}]}, "H_i": {"stable_charges_in_HSE06": [1, -1], "charge_transition_levels": [{"transition": "(+1/-1)", "above_valence_band_eV": {"HSE06": 5.12, "PBE0": 5.52, "r2SCAN": 4.2, "r2SCAN_in_the_large_cell": 4.21}, "below_conduction_band_in_HSE06_eV": 2.66}], "levels_of_metastable_charges_between": [{"transition": "(+1/0)", "above_valence_band_eV": {"HSE06": 5.57, "PBE0": 5.96, "r2SCAN": 4.54, "r2SCAN_in_the_large_cell": 4.53}, "below_conduction_band_in_HSE06_eV": 2.21}, {"transition": "(0/-1)", "above_valence_band_eV": {"HSE06": 4.68, "PBE0": 5.08, "r2SCAN": 3.87, "r2SCAN_in_the_large_cell": 3.89}, "below_conduction_band_in_HSE06_eV": 3.11}]}}, "states": [{"method": "HSE06", "charge": 2, "stable_for_fermi_levels_eV": [0.0, 2.97], "net_spin_μB": 0, "structure": "One Si lies between the sites, with 4 O at 1.58 to 1.82 Å. One H lies between the sites, with 1 O at 0.98 Å. One F lies 0.49 Å from a 2-fold site of O, with 1 Si at 1.61 Å and 1 H at 1.87 Å. A 4-fold site of Si is empty, 1.40 Å from the Si, 3.09 Å from the H and 1.95 Å from the F.", "energy_eV": {"HSE06": -261.205}, "of_which_Kumagai_Oba_correction_eV": 1.345, "nearest_atoms": ["Si 0.44 1.74 1.21", "H -1.32 -1.61 -0.55", "F 0.33 -0.82 -0.94", "O -2.16 -2.13 -0.48", "O 0.04 2.36 -0.19", "O 1.95 1.32 1.27", "O -0.49 0.52 1.68", "Si 1.53 -1.70 -1.54", "O 0.05 3.04 2.42"], "next_state_found": {"method": "HSE06", "higher_by_eV": {"HSE06": 0.05}, "net_spin_μB": 0, "structure": "One Si lies between the sites, with 4 O at 1.58 to 1.82 Å. One F lies on a 2-fold site of O, with 1 Si at 1.60 Å. One H lies between the sites, with 1 O at 0.98 Å. A 4-fold site of Si is empty, 1.44 Å from the Si, 1.77 Å from the F and 3.05 Å from the H."}}, {"method": "HSE06", "charge": 1, "stable_for_fermi_levels_eV": null, "net_spin_μB": 1, "structure": "One F lies on a 2-fold site of O, with 2 Si at 1.73 to 1.79 Å. One H lies between the sites, with 1 Si at 1.98 Å and 4 O at 2.25 to 2.34 Å. Those two atoms are 3.77 Å apart. Its largest moments, in μB, are 0.75 on H.", "energy_eV": {"HSE06": -256.435}, "of_which_Kumagai_Oba_correction_eV": 0.363}, {"method": "HSE06", "charge": 0, "stable_for_fermi_levels_eV": [2.97, 7.28], "net_spin_μB": 0, "structure": "One F lies 0.33 Å from a 2-fold site of O, with 1 Si at 1.58 Å. One H lies between the sites, with 1 Si at 1.44 Å. Those two atoms are 4.30 Å apart.", "energy_eV": {"HSE06": -255.259}, "of_which_Kumagai_Oba_correction_eV": 0, "nearest_atoms": ["F 1.83 0.66 0.93", "H -1.83 -0.66 -0.93", "Si -0.65 -0.12 -0.28", "Si 2.73 -0.08 1.99"], "next_state_found": {"method": "HSE06", "higher_by_eV": {"HSE06": 0.17}, "net_spin_μB": 0, "structure": "One F lies 0.33 Å from a 2-fold site of O, with 1 Si at 1.57 Å. One H lies between the sites, with 1 Si at 1.44 Å. Those two atoms are 4.21 Å apart."}}, {"method": "HSE06", "charge": -1, "stable_for_fermi_levels_eV": null, "net_spin_μB": 1, "structure": "One F lies between the sites, with 1 Si at 1.67 Å and 1 H at 2.17 Å. One H lies between the sites, with 2 Si at 1.63 to 1.82 Å. A 2-fold site of O is empty, 1.50 Å from the F and 1.42 Å from the H. Those two atoms are 2.17 Å apart. Its largest moments, in μB, are 0.39 on Si, 0.24 on H and 0.11 on Si.", "energy_eV": {"HSE06": -247.014}, "of_which_Kumagai_Oba_correction_eV": 0.344}, {"method": "HSE06", "charge": -2, "stable_for_fermi_levels_eV": [7.28, 7.78], "net_spin_μB": 0, "structure": "One F lies between the sites, with 1 Si at 1.71 Å. One H lies between the sites, with 1 Si at 1.54 Å. A 2-fold site of O is empty, 1.73 Å from the F and 1.98 Å from the H. Those two atoms are 2.34 Å apart. Of the host's other atoms, these have drawn together: Si–Si from 3.06 to 2.43 Å.", "energy_eV": {"HSE06": -240.701}, "of_which_Kumagai_Oba_correction_eV": 1.413, "nearest_atoms": ["F 0.81 -0.84 0.29", "H -0.76 0.25 -1.06", "Si 0.52 0.73 -0.34", "Si -1.27 0.95 1.28", "O 1.95 1.31 0.52"], "next_state_found": {"method": "HSE06", "higher_by_eV": {"HSE06": 0.2}, "net_spin_μB": 0, "structure": "One H lies between the sites, with 1 Si at 1.53 Å. One F lies between the sites, with 1 Si at 1.69 Å. A 2-fold site of O is empty, 2.06 Å from the H and 1.75 Å from the F. Those two atoms are 2.35 Å apart. Of the host's other atoms, these have drawn together: Si–Si from 3.06 to 2.43 Å."}}], "search": {"charges_tried": [-4, -3, -2, -1, 0, 1, 2], "r2SCAN_relaxations_in_the_small_cell": 632, "r2SCAN_relaxations_in_the_main_cell": 59, "HSE06_relaxations": 19}, "host_crystal": {"lattice": "relaxed in r²SCAN", "primitive_cell_Å": ["4.9208 0.0000 0.0000", "-2.4604 4.2615 0.0000", "0.0000 0.0000 5.4165"], "atoms_Å": ["Si 2.3079 0.0000 3.6110", "Si -1.1539 1.9987 1.8055", "Si 1.3064 2.2628 0.0000", "O -1.0889 3.1153 2.9720", "O 0.3069 1.7608 1.1665", "O 0.7820 3.6469 4.7775", "O 3.2424 0.6146 2.4444", "O 1.3715 1.1462 4.2499", "O 2.7673 2.5007 0.6389"], "static_permittivity_in_r2SCAN_xx_yy_zz": [4.4, 4.4, 4.6], "supercells": {"small": {"atoms": 72, "nearest_image_Å": 10.1}, "main": {"atoms": 144, "nearest_image_Å": 13, "matrix": [[-2, 1, 0], [-2, -3, 0], [2, 1, 2]], "k_point": [0.23, -0.23, -0.25]}, "large": {"atoms": 288, "nearest_image_Å": 16.9}}}, "notes_on_the_results": {"notes_with_values_in_HSE06_unless_they_name_another_method": ["F_O(0) has more of the host's atoms off their sites than at +1, so its further carriers may be held by the rearranged host as much as by the defect."]}, "run_times": ["search of many r²SCAN relaxations, four at a time, in the small cell, 11 runs (72 to 73 atoms): 820 to 3,644 s each on 16 vCPUs (AMD EPYC, Intel Xeon).", "r²SCAN relaxation, in the main cell, 60 runs: 29 to 204 s each on 8 vCPUs (AMD EPYC, Intel Xeon).", "HSE06 band edges, in the primitive cell (9 atoms): 14 s on 32 vCPUs (AMD EPYC).", "r²SCAN band edges, in the primitive cell, 2 runs (9 atoms): 5 to 16 s each on 32 vCPUs (AMD EPYC).", "HSE06 relaxation, in the main cell, 20 runs: 5 to 16 s each on one H100.", "r²SCAN relaxation, in the large cell: 27 s on 32 vCPUs (AMD EPYC).", "r²SCAN relaxation, in the large cell, 3 runs: 6 s each on one H100.", "PBE0 relaxation, in the main cell, 4 runs: 5 to 6 s each on one H100.", "PBE0 band edges, in the primitive cell (9 atoms): 12 s on 32 vCPUs (AMD EPYC)."]}